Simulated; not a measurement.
{"series": "Au on As's site in different crystals", "what_changes": "the host, in order of its band gap", "about": "These values are gathered from the members' own records, and the series may have further members that aren't given here. A pair of members is compared in the methods that have both. The methods disagree on it if two put it in opposite orders, each by more than any stated margin, and it's otherwise too close to tell if one is within that margin. Signs are counted likewise. A percentage is null where the mean size is within the margin. Agreement between methods doesn't show that they're right.", "quantities": [{"quantity": "the donor level, at which it stops being positive, in eV below the conduction-band bottom", "methods_and_checks": ["Each member is one guest atom in a supercell at one k-point, corrected for the cell's size, and usually by a larger cell in r²SCAN, which in narrow gaps has four. With VASP its structures were searched for in PBEsol and relaxed in r²SCAN, with rVV10 where that is named. The hybrids HSE06 and DD-RSH-CAM, in our DFT code, start mainly from those and from each other's, and r²SCAN's levels are set against HSE06's band edges, so the three aren't independent. Spin–orbit coupling is left out. Where an element has several sites, members may be on different ones. A value that isn't settled is left out, and the members' own records have further doubts. On 104 measured levels r²SCAN was 14% of the gap off on average, which passed our mark. It missed on 3d metals on a site and in Ge. On 105 measured levels HSE06 was 13% of the gap off on average, which passed our mark. It missed on 3d metals on a site, on interstitials and in Ge. On 98 measured levels DD-RSH-CAM was 16% of the gap off on average, which passed our mark. It missed on 3d metals on a site, on interstitials, in Ge, on single acceptors, on interstitial hydrogen and on 3d metals. The tests of the method as it's run here weren't blind: the calculation, and our rules for which values count, were refined after results on those cases had been seen, though nothing was fitted to them. In earlier blind tests against measurement, all three passed our mark on hydrogen and missed it on single donors, and r²SCAN passed it on 3d metals and missed it on single acceptors. A level in the gap is never negative, so the tally of signs says nothing here."], "members": [{"member": "As2Se3 (C2/m)", "note": "It is (+2/0) in r²SCAN+rVV10.", "r²SCAN+rVV10": 0.83, "HSE06": 0.71, "DD-RSH-CAM": 0.7}, {"member": "As2Se3 (P2_1/c)", "note": "It is (+2/0) in HSE06 and DD-RSH-CAM.", "r²SCAN+rVV10": 1.67, "HSE06": 1.56, "DD-RSH-CAM": 1.56}], "agreement": {"margin": 0.05, "all methods": {"on_each_member's_sign": {"agree": 2, "disagree": 0}, "on_each_pair's_order": {"agree": 1, "disagree": 0}}, "HSE06 against r²SCAN+rVV10": {"on_each_member's_sign": {"agree": 2, "disagree": 0}, "on_each_pair's_order": {"agree": 1, "disagree": 0}, "mean_difference": -0.115, "mean_absolute_difference_as_percent_of_the_mean_size": 9.2, "mean_absolute_difference_in_changes_between_members_as_percent_of_their_mean_size": 1.2}, "DD-RSH-CAM against r²SCAN+rVV10": {"on_each_member's_sign": {"agree": 2, "disagree": 0}, "on_each_pair's_order": {"agree": 1, "disagree": 0}, "mean_difference": -0.12, "mean_absolute_difference_as_percent_of_the_mean_size": 9.6, "mean_absolute_difference_in_changes_between_members_as_percent_of_their_mean_size": 2.4}}}, {"quantity": "the acceptor level, at which it turns negative, in eV above the valence-band top", "methods_and_checks": ["Each member is one guest atom in a supercell at one k-point, corrected for the cell's size, and usually by a larger cell in r²SCAN, which in narrow gaps has four. With VASP its structures were searched for in PBEsol and relaxed in r²SCAN, with rVV10 where that is named. The hybrids HSE06 and DD-RSH-CAM, in our DFT code, start mainly from those and from each other's, and r²SCAN's levels are set against HSE06's band edges, so the three aren't independent. Spin–orbit coupling is left out. Where an element has several sites, members may be on different ones. A value that isn't settled is left out, and the members' own records have further doubts. On 104 measured levels r²SCAN was 14% of the gap off on average, which passed our mark. It missed on 3d metals on a site and in Ge. On 105 measured levels HSE06 was 13% of the gap off on average, which passed our mark. It missed on 3d metals on a site, on interstitials and in Ge. On 98 measured levels DD-RSH-CAM was 16% of the gap off on average, which passed our mark. It missed on 3d metals on a site, on interstitials, in Ge, on single acceptors, on interstitial hydrogen and on 3d metals. The tests of the method as it's run here weren't blind: the calculation, and our rules for which values count, were refined after results on those cases had been seen, though nothing was fitted to them. In earlier blind tests against measurement, all three passed our mark on hydrogen and missed it on single donors, and r²SCAN passed it on 3d metals and missed it on single acceptors. A level in the gap is never negative, so the tally of signs says nothing here."], "members": [{"member": "As2Se3 (C2/m)", "note": "It is (0/−2) in each method.", "r²SCAN+rVV10": 0.36, "HSE06": 0.37, "DD-RSH-CAM": 0.27}, {"member": "As2Se3 (P2_1/c)", "r²SCAN+rVV10": 0.84, "HSE06": 0.82, "DD-RSH-CAM": 0.84}], "agreement": {"margin": 0.05, "all methods": {"on_each_member's_sign": {"agree": 2, "disagree": 0}, "on_each_pair's_order": {"agree": 1, "disagree": 0}}, "HSE06 against r²SCAN+rVV10": {"on_each_member's_sign": {"agree": 2, "disagree": 0}, "on_each_pair's_order": {"agree": 1, "disagree": 0}, "mean_difference": -0.005, "mean_absolute_difference_as_percent_of_the_mean_size": 2.5, "mean_absolute_difference_in_changes_between_members_as_percent_of_their_mean_size": 6.3}, "DD-RSH-CAM against r²SCAN+rVV10": {"on_each_member's_sign": {"agree": 2, "disagree": 0}, "on_each_pair's_order": {"agree": 1, "disagree": 0}, "mean_difference": -0.045, "mean_absolute_difference_as_percent_of_the_mean_size": 7.5, "mean_absolute_difference_in_changes_between_members_as_percent_of_their_mean_size": 18.7}}}, {"quantity": "formation energy from the elements at 0 K, with the Fermi level in mid-gap, in eV", "methods_and_checks": ["The guest comes from its element at 0 K, and any atom that it replaces returns to its own, so no compound limits their chemical potentials. The Fermi level is in the middle of HSE06's gap, and each method has its own lowest charge there. The elements have r²SCAN's structures and magnetic orders in each method, but for weak moments and moves worth under 0.05 eV, and any change that r²SCAN found in a larger supercell is added in each. Unless it's noted otherwise, the r²SCAN and rev-vdW-DF2 values are VASP's, shifted by our DFT code's difference from it on single points in r²SCAN. The HSE06 value comes from the same code and supercells as its levels, with no dispersion forces. The rev-vdW-DF2 value comes from single points in VASP on r²SCAN's structures and spins, at each charge within 0.5 eV of the lowest in r²SCAN. HSE06's and rev-vdW-DF2's formation energies haven't been checked against measurements."], "members": [{"member": "As2Se3 (C2/m)", "r²SCAN+rVV10": 0.8, "HSE06": 0.69, "rev-vdW-DF2": 1.09}, {"member": "As2Se3 (P2_1/c)", "r²SCAN+rVV10": 1.36, "HSE06": 1.31, "rev-vdW-DF2": 1.46}], "agreement": {"margin": 0.1, "all methods": {"on_each_member's_sign": {"agree": 2, "disagree": 0}, "on_each_pair's_order": {"agree": 1, "disagree": 0}}, "HSE06 against r²SCAN+rVV10": {"on_each_member's_sign": {"agree": 2, "disagree": 0}, "on_each_pair's_order": {"agree": 1, "disagree": 0}, "mean_difference": -0.08, "mean_absolute_difference_as_percent_of_the_mean_size": 7.4, "mean_absolute_difference_in_changes_between_members_as_percent_of_their_mean_size": 10.7}, "rev-vdW-DF2 against r²SCAN+rVV10": {"on_each_member's_sign": {"agree": 2, "disagree": 0}, "on_each_pair's_order": {"agree": 1, "disagree": 0}, "mean_difference": 0.195, "mean_absolute_difference_as_percent_of_the_mean_size": 18.1, "mean_absolute_difference_in_changes_between_members_as_percent_of_their_mean_size": 33.9}}}]}